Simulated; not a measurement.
{"formula": "Ag3SiSe4", "space_group": "Pmn2_1", "property": "orbital make-up of the electronic states", "method": {"name": "r²SCAN+rVV10, with Löwdin's projections of the states", "program": "our DFT code", "known_error": "In our tests on 61 crystals, our DFT code and VASP agreed within 0.05 eV on a centre and 1 point on a share nine times in ten, but another choice of orbitals often changes a share by 10 to 60% of itself, and typically moves a centre by 0.1 eV, or by 0.3 for an early metal's d and 0.7 for a metal's p."}, "notes": ["Our DFT code projects the states on free atoms' orbitals, made orthogonal by Löwdin's method, and our own script averages over energy, so counts and shares are approximate.", "A shell's centre is the mean energy of the middle 80% of its filled states, over all its element's atoms, and its marks are the means around their 10% and 90% points. Its count includes its share of the bonds, so a formally empty shell has one too.", "Energies are from the Fermi level, and states are counted down to −12 eV, or −17 for Si 3p and Se 4p. A shell may have gaps between its marks, so its centre is a mean and needn't be a level. Weight in a distant band can pull a mark far out, and the centre too.", "Densities of states are of both spins, and are converged to about 5%, except beside narrow peaks and in dips. Those at the Fermi level are averaged over about 0.1 eV, so beside a steep edge they take in its tail.", "The rest of the states lies in shells that aren't named, such as most elements' outer s, or in no orbital, as between the atoms. Most metals' empty p shells aren't projected on, so their neighbours' counts and shares take in part of that weight.", "These states are calculated without spin–orbit coupling, which would split Se 4p."], "caution": "The crystal's structure or ground state is in some doubt; see the notes after the results.", "structure": {"cell": {"a": 7.83, "b": 7.346, "c": 6.595}, "sites": [["Ag", "2a", 0, 0.1689, 0], ["Ag", "4b", 0.2052, 0.2658, 0.3695], ["Si", "2a", 0, 0.7979, 0.4066], ["Se", "2a", 0, 0.0702, 0.5773], ["Se", "2a", 0, 0.8188, 0.0601], ["Se", "4b", 0.2273, 0.6273, 0.5042]], "relaxed_in": "r²SCAN+rVV10", "starting_structure": "a calculated one from the Alexandria database"}, "values": {"filled_shells": {"Ag 4d": {"electrons_per_atom": 9.8, "centre_eV": -3.66, "lower_mark_eV": -4.8, "upper_mark_eV": -2.0}, "Si 3p": {"electrons_per_atom": 2.3, "centre_eV": null, "lower_mark_eV": null, "upper_mark_eV": -2.0}, "Se 4p": {"electrons_per_atom": 4.6, "centre_eV": -2.83, "lower_mark_eV": -5.6, "upper_mark_eV": -0.5}}, "states_at_the_fermi_level_per_eV_per_atom": 0.58, "mean_states_per_eV_per_atom_in_ranges_from_the_fermi_level": {"−1.5 to 0 eV": 0.71, "−0.3 to 0 eV": 0.55, "0 to 0.3 eV": 0.41, "0 to 1.5 eV": 0.084}, "shares_at_the_fermi_level_percent": {"Se 4p": 73, "Ag 4d": 22, "Si 3p": 1, "the rest": 4}, "states_at_the_fermi_level_per_eV_per_atom_of_its_element": {"Ag 4d": 0.33, "Si 3p": 0.037, "Se 4p": 0.84}}, "ground_state": {"method": "r²SCAN+rVV10", "program": "our DFT code", "energy_above_hull_meV_per_atom": 43, "magnetic_order": "none"}, "notes_on_the_results": {"notes": ["Part of Si 3p lies far down, among the s bands, which pull its lower mark down to −13.2 eV, and can pull its centre too, which comes out at −6.19 eV, so neither is given as a value.", "Within 1.5 eV of the Fermi level the density of states, per eV and atom and averaged over about 0.1 eV, is highest (0.90) at −0.50 eV. Within 1.5 eV of the Fermi level it is lowest (0.000) at +1.10 eV.", "The remaining notes are on the crystal's structure and ground state.", "The crystal's relaxation moved far from the starting structure."]}, "run_times": {"this_property": ["Our DFT code, r²SCAN+rVV10 single point with density of states (16 atoms, 150 k-points, 810-point k-mesh for the density of states): 2.6 min on 16 vCPUs (Intel Xeon)."]}}